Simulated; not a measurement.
{"formula": "C15H17Br2FeN2O3", "space_group": "P-1", "property": "magnetic ground state among collinear orders", "method": {"name": "r²SCAN+rVV10", "program": "dft", "known_error": "On insulators without a U in our tests, it told rightly whether a magnet has a net moment or is an antiferromagnet in 124 of 135, missed measured ordered moments by 0.4 μB on average, and gave an order to 9 of 22 that really have none. Its competing phases and elements may have used any of our builds. Put on one zero, their energies agreed within 0.13 meV per atom in nine of ten, but about one magnetic run in fifty ended in another state."}, "notes": ["The moments are spins alone, and a site's is that within a sphere whose radius is about 0.4 of its atom's shortest bond.", "A label such as N2 counts that element's sites, in the structure's order.", "Without a U, the gap in r²SCAN+rVV10 of a compound with moments on an open d shell can be several times too narrow."], "caution": "Some of these results are doubtful; see the notes after them.", "values": {"magnetic_order": "antiferromagnetic", "kind_of_order_is_decided_in_this_method": true, "net_moment_μB_per_formula_unit": 0.0, "site_moments_μB": {"N2": [0.04, -0.04], "Fe": [3.77, -3.77], "O2": [0.15, -0.15], "O3": [0.09, -0.09]}, "list_of_orders": [{"order": "spins opposed in all of the Fe–Fe pairs at 3.03 Å, none at 7.14 Å, all at 8.25 Å and none at 10.84 Å", "energy_meV_per_magnetic_atom": -16.2}, {"order": "spins opposed in all of the Fe–Fe pairs at 3.03 Å, none at 7.14 Å, all at 8.25 Å and all at 10.84 Å", "energy_meV_per_magnetic_atom": -16.2}, {"order": "spins opposed in all of the Fe–Fe pairs at 3.03 Å, all at 7.14 Å, none at 8.25 Å and all at 10.84 Å", "energy_meV_per_magnetic_atom": -16.2}, {"order": "spins opposed in all of the Fe–Fe pairs at 3.03 Å, all at 7.14 Å, none at 8.25 Å and none at 10.84 Å", "energy_meV_per_magnetic_atom": -16.2}, {"order": "the ground state's order (spins opposed in all of the Fe–Fe pairs at 3.03 Å, all at 7.14 Å, all at 8.25 Å and all at 10.84 Å)", "energy_meV_per_magnetic_atom": -16.1}, {"order": "parallel spins", "energy_meV_per_magnetic_atom": 0}]}, "structure": {"cell": {"a": 8.084, "b": 8.378, "c": 13.525, "alpha": 86.31, "beta": 84.89, "gamma": 63.89}, "sites": [["N", "2i", 0.0482, 0.2222, 0.4099], ["N", "2i", 0.064, 0.4464, 0.2598], ["H", "2i", 0.0081, 1.0008, 0.6057], ["H", "2i", 0.0692, 0.3048, 0.8046], ["H", "2i", 0.0645, 0.0508, 0.7615], ["H", "2i", 0.0842, 0.2003, 0.4821], ["H", "2i", 0.103, 0.6063, 0.0297], ["H", "2i", 0.1848, 0.8139, 0.5453], ["H", "2i", 0.1998, 0.6838, 0.3768], ["H", "2i", 0.2616, 0.0205, 0.3222], ["H", "2i", 0.3238, 0.1663, 0.3815], ["H", "2i", 0.3362, 0.2888, 0.0095], ["H", "2i", 0.3584, 0.464, 0.3458], ["H", "2i", 0.3729, 0.5501, 0.4592], ["H", "2i", 0.3697, 0.9791, 0.5902], ["H", "2i", 0.3875, 0.0771, 0.1542], ["H", "2i", 0.3826, 0.0834, 0.6974], ["H", "2i", 0.4183, 0.6223, 0.9474], ["H", "2i", 0.4368, 0.1558, 0.5784], ["Fe", "2i", 0.0872, 0.4763, 0.5988], ["C", "2i", 0.0345, 0.5605, 0.1822], ["C", "2i", 0.0788, 0.8549, 0.607], ["C", "2i", 0.1296, 0.5098, 0.0907], ["C", "2i", 0.1479, 0.91, 0.7755], ["C", "2i", 0.1691, 0.7905, 0.7034], ["C", "2i", 0.1869, 0.2761, 0.25], ["C", "2i", 0.2144, 0.1594, 0.3424], ["C", "2i", 0.2377, 0.8484, 0.8626], ["C", "2i", 0.2585, 0.3336, 0.08], ["C", "2i", 0.2802, 0.6053, 0.7171], ["C", "2i", 0.2768, 0.5487, 0.4076], ["C", "2i", 0.2872, 0.2151, 0.1604], ["C", "2i", 0.3431, 0.1081, 0.6201], ["C", "2i", 0.3483, 0.6689, 0.8795], ["C", "2i", 0.3687, 0.5512, 0.8068], ["O", "2i", 0.1566, 0.4829, 0.4556], ["O", "2i", 0.1574, 0.2283, 0.6142], ["O", "2i", 0.2978, 0.4919, 0.6503], ["Br", "2i", 0.2213, 0.0121, 0.9586], ["Br", "2i", 0.4725, 0.6938, 0.1724]], "relaxed_in": "r²SCAN+rVV10", "starting_structure": "a measured one from the Crystallography Open Database"}, "ground_state": {"method": "r²SCAN+rVV10", "program": "dft", "energy_above_hull_meV_per_atom": 266}, "notes_on_the_results": {"notes": ["By their coarse meshes of k-points, the list's energies can be several meV off.", "Some of its opposed spins lie within one molecule or ion, so they may only be paired there, with no long-range order.", "Spins are opposed in all of the Fe–Fe pairs at 3.05 Å. The spins form alternating (001) layers, 2.7 to 10.8 Å apart.", "This is the lowest state found from 17 collinear starts. The list's distances and energies, per Fe, are from rougher runs with fewer k-points, on the structure relaxed from parallel spins. With the two compared states relaxed and with the full k-points, this state lies 17.9 meV per Fe below parallel spins. The order that is lowest in the list has no final run to set against this one, so the pattern of the opposed spins is in doubt. The list leaves out further states, from −16.1 up."]}}